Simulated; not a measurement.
{"material": "amorphous Pd₈₀Si₂₀", "nominal_atomic_percent": {"Pd": 80.0, "Si": 20.0}, "how_its_cells_were_made": "The learned potential PET-MAD-S 1.6 cooled 6 melts of about 100 atoms (starting temperature 1700 to 2000 K) at 19 to 22 K/ps, with its pressure corrected to DFT's, to 45% of their starting temperature, and then to 300 K in a few ps. VASP, in r²SCAN at one k-point, without spin, then relaxed each glass's atoms and volume at 0 K. So fast a quench leaves more disorder than a real glass has, and the composition may really crystallise or unmix.", "cell": "Number 1 of 6. One cell's values scatter about the glass's.", "atoms_in_the_cell": {"Pd": 80, "Si": 20}, "structure": {"method": "A learned potential's quench, relaxed in r²SCAN by VASP.", "cubic_cell_side_angstrom": 11.4, "positions_angstrom": {"Pd": [[2.96, 7.69, 6.18], [8.04, 9.4, 6.79], [5.75, 10.88, 10.24], [0.94, 1.82, 2.21], [3.25, 0.46, 7.37], [5.82, 6.02, 10.91], [6.25, 8.4, 9.31], [5.12, 0.63, 1.15], [10.98, 3.83, 0.97], [10.88, 11.13, 3.35], [4.23, 6.74, 8.56], [1.59, 3.62, 4.15], [3.62, 1.26, 9.97], [1.01, 2.72, 9.13], [3.09, 6.93, 10.98], [5.6, 1.04, 4.01], [8.53, 6.57, 0.67], [4.46, 6.78, 1.94], [8.57, 4.37, 7.17], [9.73, 0.14, 6.03], [3.79, 2.85, 2.34], [7.68, 1.5, 10.43], [9.62, 3.19, 9.49], [8.9, 4.21, 2.73], [1.6, 9.66, 4.18], [7.27, 2.14, 1.89], [10.38, 4.85, 5.19], [5.31, 3.84, 4.37], [3.75, 4.08, 9.47], [9.52, 6.98, 6.69], [10.55, 9.36, 8.09], [3.34, 10.09, 11.32], [1.48, 7.3, 8.45], [7.54, 5.54, 4.74], [0.9, 7.0, 3.97], [11.33, 6.68, 1.17], [8.01, 4.01, 0.06], [5.87, 10.88, 7.48], [7.08, 9.06, 0.62], [6.73, 6.73, 7.15], [4.08, 10.08, 5.38], [6.16, 4.69, 1.98], [6.63, 9.89, 4.53], [8.78, 11.37, 0.93], [8.38, 0.51, 3.69], [6.97, 7.26, 2.73], [7.83, 2.76, 5.08], [9.98, 8.95, 0.56], [4.22, 4.99, 6.66], [10.72, 2.64, 6.81], [1.4, 11.21, 9.47], [10.39, 9.04, 5.1], [10.23, 0.66, 8.64], [2.23, 3.05, 0.12], [4.78, 9.5, 2.36], [5.28, 2.14, 6.62], [3.54, 9.44, 8.7], [3.08, 0.24, 3.15], [8.09, 5.88, 9.4], [5.41, 7.48, 4.92], [10.45, 2.36, 4.11], [2.09, 5.23, 1.84], [10.9, 1.38, 11.2], [10.42, 7.28, 9.87], [7.89, 1.67, 7.7], [9.64, 6.83, 3.33], [0.83, 10.71, 1.06], [3.35, 5.7, 4.18], [8.74, 9.34, 2.9], [1.06, 5.25, 10.48], [1.3, 0.96, 5.13], [1.39, 5.47, 6.15], [8.41, 10.19, 9.74], [1.06, 8.75, 10.59], [10.99, 5.13, 8.17], [6.37, 3.84, 8.8], [2.4, 2.95, 6.77], [1.4, 9.97, 6.82], [2.13, 8.36, 1.76], [5.45, 2.98, 11.31]], "Si": [[10.0, 5.17, 10.71], [5.77, 1.53, 9.04], [10.73, 10.5, 10.4], [2.01, 4.92, 8.29], [7.27, 0.48, 5.8], [11.24, 8.83, 2.63], [2.71, 0.86, 0.88], [5.06, 8.56, 7.11], [3.52, 2.11, 4.73], [6.8, 10.84, 2.27], [3.36, 8.08, 3.8], [0.42, 7.73, 6.41], [0.9, 0.99, 7.45], [6.41, 4.29, 6.44], [11.27, 4.95, 3.04], [8.54, 8.05, 8.69], [9.71, 1.93, 1.92], [4.94, 8.31, 0.06], [4.04, 4.74, 0.57], [8.03, 7.9, 4.86]]}}, "density": {"method": "The volume that VASP's r²SCAN gave after the learned potential's quench.", "known_error": "Against 31 measured amorphous metals it was 3% high on average, and its root-mean-square error in a change was 9%.", "g_per_cm3": 10.2}, "resistivity": {"method": "Calculated by the Kubo–Greenwood formula, in r²SCAN without spin, by our plane-wave PAW DFT code, at 500 eV on a shifted 3×3×3 mesh. The formula's delta function is broadened to a half-width of 0.1 eV at 1/e of its height. The conductivity is averaged over the axes. The structure is VASP's relaxed one, with no thermal motion, so the temperature enters only by the Fermi function. Spin–orbit coupling, localisation beyond the cell, and a real sample's impurities, voids and surfaces are left out.", "known_error": "It narrowly missed our bar on 93 measured amorphous metals with under 40% of Mn, Fe and Co. It was about 10% low on average, and the root-mean-square error of the logarithm was 26% (32% among films), against 53% for one constant. By a split made afterwards, the 71 that are based on transition metals give 21% against 28%, with 83% of clearly different pairs in the right order, where our bar is 85%. All ten that measure over 300 µΩ cm came out at 0.4 to 0.7 of that. Only one of the 93 held nitrogen, and none was a boride or phosphide of an early transition metal.", "cautions": ["Some of these results are doubtful; see the notes after them."], "at_300_k_microohm_cm": 89.7, "at_other_broadenings_microohm_cm": {"0.05 eV": 92.8, "0.2 eV": 97.5, "0.4 eV": 126.0}, "notes_on_the_results": {"cautions": ["In this cell, the program found no broadening at which the conductivity is level at 300 K.", "Among the 16 checked alloys that were calculated at under 100 µΩ cm, one constant did nearly as well as this method (27% against 24%), and so good a conductor can need a larger cell."]}}, "density_of_states": {"method": "Our sums over the same levels, in r²SCAN without spin, by our plane-wave PAW DFT code, each broadened by exp(−x²/s²) with s = 0.15 eV, and counting both spins.", "known_error": "It wasn't checked against measurements. A measured Sommerfeld coefficient is larger than the bare one, by the electrons' coupling to vibrations and spins.", "at_the_fermi_level_per_ev_and_atom": 0.41}, "run_times": ["r²SCAN ground state and Kubo–Greenwood sums in our DFT code (100 atoms): 222 s on 16 vCPUs (AMD EPYC)."]}